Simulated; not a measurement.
{"formula": "SnGeF6", "space_group": "C2/c", "property": "electric field gradients and quadrupole couplings", "method": {"name": "r²SCAN", "program": "dft", "known_error": "In our tests on 74 crystals, 83 quadrupole couplings of various elements lay typically 10% from the measured ones, and within 25% four times in five, though small ones can be far off."}, "notes": ["The gradients are for atoms at rest. Vzz is the tensor's principal value of largest size. A coupling is the size of eQVzz/h, for the isotope's tabulated quadrupole moment Q (Stone, IAEA, INDC(NDS)-0833, 2021). A site's number counts its element's sites in the structure's order.", "Spin–orbit coupling is left out, which can move the gradients at and beside Sn. In our tests it moved some heavy elements' by next to nothing, and Bi's in Bi₂Se₃ by over half.", "The remaining notes are on the crystal's structure and ground state.", "The gap of a halide in r²SCAN is typically 25 to 35% too narrow, by our tests."], "structure": {"cell": {"a": 9.547, "b": 4.947, "c": 9.565, "beta": 103.26}, "sites": [["Sn", "4e", 0, 0.2384, 0.25], ["Ge", "4c", 0.25, 0.25, 0], ["F", "8f", 0.09, 0.4067, 0.8837], ["F", "8f", 0.1474, 0.0438, 0.5096], ["F", "8f", 0.1977, 0.3847, 0.1568]], "relaxed_in": "r²SCAN", "starting_structure": "a calculated one from the Alexandria database"}, "values": {"sites": {"Sn": {"Vzz_1e21_V_per_m2": -10.0, "asymmetry": 0.12}, "Ge": {"Vzz_1e21_V_per_m2": -6.9, "asymmetry": 0.76, "Vzz_axis": "towards a neighbouring F", "isotope": "73Ge", "quadrupole_coupling_size_MHz": 32.7, "highest_NQR_line_MHz": 5.19}, "F1": {"Vzz_1e21_V_per_m2": 15.1, "asymmetry": 0.14}, "F2": {"Vzz_1e21_V_per_m2": 14.7, "asymmetry": 0.2}, "F3": {"Vzz_1e21_V_per_m2": 13.5, "asymmetry": 0.34}}}, "ground_state": {"method": "r²SCAN", "program": "dft", "energy_above_hull_meV_per_atom": 0, "magnetic_order": "none"}, "notes_on_the_results": {"notes": ["By Löwdin's projections, Ge's p orbital along the axis of Vzz holds 0.46 electrons, and the two across it 0.46 each on average. These counts move charge from anions to cations, so they compare only between sites with like neighbours, and to about 0.03 electron. In our tests an imbalance of under 0.2 electron followed the gradient poorly."]}, "run_times": {"this_property": ["r²SCAN single point with electric field gradients (16 atoms, 200 k-points): 7 s on 16 vCPUs (AMD EPYC).", "r²SCAN single point (16 atoms, 200 k-points): 10 s on 16 vCPUs (AMD EPYC).", "Together these used 4.5 vCPU-minutes."]}}